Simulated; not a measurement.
{"series": "dissociative adsorption, as the top layers change (reaction: B₂H₆(g) → BH₃* + BH₃(g); crystal: Ge; face: (001)-2×1; cover of the other sites: H; site: the two atoms of one dimer)", "what_changes": "the top layers", "about": "These values are gathered from the members' own records, and the series may have further members that aren't given here. A pair of members is compared in the methods that have both. The methods disagree on it if two put it in opposite orders, each by more than any stated margin, and it's otherwise too close to tell if one is within that margin. Signs are counted likewise. A percentage is null where the mean size is within the margin. Agreement between methods doesn't show that they're right.", "quantities": [{"quantity": "the largest rise on the whole way from the reactants to the products, any desorption included, in eV", "methods_and_checks": ["Plane-wave PAW DFT on slabs in the DFT code, with no zero-point terms. A learned potential proposed the structures, r²SCAN+rVV10 converged them, and any other method is a single point on those. This sort of step missed our check against measurements. Against 3 measured activation energies of hydrides' and HCl's sticking on Si(001) and Ge(001), with zero-point terms added and the lowest of our mechanisms for each, r²SCAN+rVV10 was off by 0.33 eV on average (98% of their mean size), and too low in each. On the same structures the error was 0.26 eV (77%) in HSE06-D3(BJ), 0.21 eV (62%) in rev-vdW-DF2, 0.19 eV (57%) in RPBE. An apparent activation energy of sticking is only a rough measure of the saddle's energy from the gas. RPBE has no dispersion term, so can put a state that dispersion binds, as it does a large adsorbed molecule, far too high. The methods' agreement is therefore also counted without it. A value “on a cluster” is a hybrid's on the slab, corrected to the named method on a cluster that is cut from it, and so isn't independent of that hybrid's."], "members": [{"member": "the crystal's own, at the two atoms of one dimer (bare Ge and bare Ge)", "r²SCAN+rVV10": 0.9, "HSE06-D3(BJ)": 1.04, "rev-vdW-DF2": 1.1, "RPBE": 0.99, "ωB97M-V on a cluster": 0.93}, {"member": "with its top layer of Si, at the two atoms of one dimer (bare Si and bare Si)", "note": "Its own record lists a doubt.", "r²SCAN+rVV10": 0.61, "HSE06-D3(BJ)": 0.66, "rev-vdW-DF2": 0.58, "RPBE": 0.35, "ωB97M-V on a cluster": 0.47}], "agreement": {"margin": 0.03, "all methods but RPBE and ωB97M-V on a cluster": {"on_each_member's_sign": {"agree": 2, "disagree": 0}, "on_each_pair's_order": {"agree": 1, "disagree": 0}}, "all methods": {"on_each_member's_sign": {"agree": 2, "disagree": 0}, "on_each_pair's_order": {"agree": 1, "disagree": 0}}, "HSE06-D3(BJ) against r²SCAN+rVV10": {"on_each_member's_sign": {"agree": 2, "disagree": 0}, "on_each_pair's_order": {"agree": 1, "disagree": 0}, "mean_difference": 0.095, "mean_absolute_difference_as_percent_of_the_mean_size": 12.6, "mean_absolute_difference_in_changes_between_members_as_percent_of_their_mean_size": 31.0}, "rev-vdW-DF2 against r²SCAN+rVV10": {"on_each_member's_sign": {"agree": 2, "disagree": 0}, "on_each_pair's_order": {"agree": 1, "disagree": 0}, "mean_difference": 0.085, "mean_absolute_difference_as_percent_of_the_mean_size": 15.2, "mean_absolute_difference_in_changes_between_members_as_percent_of_their_mean_size": 79.3}, "RPBE against r²SCAN+rVV10": {"on_each_member's_sign": {"agree": 2, "disagree": 0}, "on_each_pair's_order": {"agree": 1, "disagree": 0}, "mean_difference": -0.085, "mean_absolute_difference_as_percent_of_the_mean_size": 23.2, "mean_absolute_difference_in_changes_between_members_as_percent_of_their_mean_size": 120.7}, "ωB97M-V on a cluster against r²SCAN+rVV10": {"on_each_member's_sign": {"agree": 2, "disagree": 0}, "on_each_pair's_order": {"agree": 1, "disagree": 0}, "mean_difference": -0.055, "mean_absolute_difference_as_percent_of_the_mean_size": 11.3, "mean_absolute_difference_in_changes_between_members_as_percent_of_their_mean_size": 58.6}}}, {"quantity": "the adsorption energy, in eV", "methods_and_checks": ["Plane-wave PAW DFT on slabs in the DFT code, with no zero-point terms. A learned potential proposed the structures, r²SCAN+rVV10 converged them, and any other method is a single point on those. This sort of step missed our check against measurements. Against 3 measured activation energies of hydrides' and HCl's sticking on Si(001) and Ge(001), with zero-point terms added and the lowest of our mechanisms for each, r²SCAN+rVV10 was off by 0.33 eV on average (98% of their mean size), and too low in each. On the same structures the error was 0.26 eV (77%) in HSE06-D3(BJ), 0.21 eV (62%) in rev-vdW-DF2, 0.19 eV (57%) in RPBE. An apparent activation energy of sticking is only a rough measure of the saddle's energy from the gas. RPBE has no dispersion term, so can put a state that dispersion binds, as it does a large adsorbed molecule, far too high. The methods' agreement is therefore also counted without it. A value “on a cluster” is a hybrid's on the slab, corrected to the named method on a cluster that is cut from it, and so isn't independent of that hybrid's."], "members": [{"member": "the crystal's own, at the two atoms of one dimer (bare Ge and bare Ge)", "r²SCAN+rVV10": -0.31, "HSE06-D3(BJ)": -0.41, "rev-vdW-DF2": -0.3, "RPBE": 0.19, "ωB97M-V on a cluster": -0.4}, {"member": "with its top layer of Si, at the two atoms of one dimer (bare Si and bare Si)", "note": "Its own record lists a doubt.", "r²SCAN+rVV10": -0.23, "HSE06-D3(BJ)": -0.31, "rev-vdW-DF2": -0.23, "RPBE": 0.11, "ωB97M-V on a cluster": -0.28}], "agreement": {"margin": 0.03, "all methods but RPBE and ωB97M-V on a cluster": {"on_each_member's_sign": {"agree": 2, "disagree": 0}, "on_each_pair's_order": {"agree": 1, "disagree": 0}}, "all methods": {"on_each_member's_sign": {"agree": 0, "disagree": 2}, "on_each_pair's_order": {"agree": 0, "disagree": 1}}, "HSE06-D3(BJ) against r²SCAN+rVV10": {"on_each_member's_sign": {"agree": 2, "disagree": 0}, "on_each_pair's_order": {"agree": 1, "disagree": 0}, "mean_difference": -0.09, "mean_absolute_difference_as_percent_of_the_mean_size": 33.3, "mean_absolute_difference_in_changes_between_members_as_percent_of_their_mean_size": 25.0}, "rev-vdW-DF2 against r²SCAN+rVV10": {"on_each_member's_sign": {"agree": 2, "disagree": 0}, "on_each_pair's_order": {"agree": 1, "disagree": 0}, "mean_difference": 0.005, "mean_absolute_difference_as_percent_of_the_mean_size": 1.9, "mean_absolute_difference_in_changes_between_members_as_percent_of_their_mean_size": 12.5}, "RPBE against r²SCAN+rVV10": {"on_each_member's_sign": {"agree": 0, "disagree": 2}, "on_each_pair's_order": {"agree": 0, "disagree": 1}, "mean_difference": 0.42, "mean_absolute_difference_as_percent_of_the_mean_size": 155.6, "mean_absolute_difference_in_changes_between_members_as_percent_of_their_mean_size": 200.0}, "ωB97M-V on a cluster against r²SCAN+rVV10": {"on_each_member's_sign": {"agree": 2, "disagree": 0}, "on_each_pair's_order": {"agree": 1, "disagree": 0}, "mean_difference": -0.07, "mean_absolute_difference_as_percent_of_the_mean_size": 25.9, "mean_absolute_difference_in_changes_between_members_as_percent_of_their_mean_size": 50.0}}}, {"quantity": "the reaction energy, in eV", "methods_and_checks": ["Plane-wave PAW DFT on slabs in the DFT code, with no zero-point terms. A learned potential proposed the structures, r²SCAN+rVV10 converged them, and any other method is a single point on those. This sort of step missed our check against measurements. Against 3 measured activation energies of hydrides' and HCl's sticking on Si(001) and Ge(001), with zero-point terms added and the lowest of our mechanisms for each, r²SCAN+rVV10 was off by 0.33 eV on average (98% of their mean size), and too low in each. On the same structures the error was 0.26 eV (77%) in HSE06-D3(BJ), 0.21 eV (62%) in rev-vdW-DF2, 0.19 eV (57%) in RPBE. An apparent activation energy of sticking is only a rough measure of the saddle's energy from the gas. RPBE has no dispersion term, so can put a state that dispersion binds, as it does a large adsorbed molecule, far too high. The methods' agreement is therefore also counted without it. A value “on a cluster” is a hybrid's on the slab, corrected to the named method on a cluster that is cut from it, and so isn't independent of that hybrid's."], "members": [{"member": "the crystal's own, at the two atoms of one dimer (bare Ge and bare Ge)", "r²SCAN+rVV10": 0.58, "HSE06-D3(BJ)": 0.63, "rev-vdW-DF2": 0.8, "RPBE": 0.99, "ωB97M-V on a cluster": 0.53}, {"member": "with its top layer of Si, at the two atoms of one dimer (bare Si and bare Si)", "note": "Its own record lists a doubt.", "r²SCAN+rVV10": -0.11, "HSE06-D3(BJ)": -0.06, "rev-vdW-DF2": 0.05, "RPBE": 0.21, "ωB97M-V on a cluster": -0.2}], "agreement": {"margin": 0.03, "all methods but RPBE and ωB97M-V on a cluster": {"on_each_member's_sign": {"agree": 1, "disagree": 1}, "on_each_pair's_order": {"agree": 1, "disagree": 0}}, "all methods": {"on_each_member's_sign": {"agree": 1, "disagree": 1}, "on_each_pair's_order": {"agree": 1, "disagree": 0}}, "HSE06-D3(BJ) against r²SCAN+rVV10": {"on_each_member's_sign": {"agree": 2, "disagree": 0}, "on_each_pair's_order": {"agree": 1, "disagree": 0}, "mean_difference": 0.05, "mean_absolute_difference_as_percent_of_the_mean_size": 14.5, "mean_absolute_difference_in_changes_between_members_as_percent_of_their_mean_size": 0.0}, "rev-vdW-DF2 against r²SCAN+rVV10": {"on_each_member's_sign": {"agree": 1, "disagree": 1}, "on_each_pair's_order": {"agree": 1, "disagree": 0}, "mean_difference": 0.19, "mean_absolute_difference_as_percent_of_the_mean_size": 55.1, "mean_absolute_difference_in_changes_between_members_as_percent_of_their_mean_size": 8.7}, "RPBE against r²SCAN+rVV10": {"on_each_member's_sign": {"agree": 1, "disagree": 1}, "on_each_pair's_order": {"agree": 1, "disagree": 0}, "mean_difference": 0.365, "mean_absolute_difference_as_percent_of_the_mean_size": 105.8, "mean_absolute_difference_in_changes_between_members_as_percent_of_their_mean_size": 13.0}, "ωB97M-V on a cluster against r²SCAN+rVV10": {"on_each_member's_sign": {"agree": 2, "disagree": 0}, "on_each_pair's_order": {"agree": 1, "disagree": 0}, "mean_difference": -0.07, "mean_absolute_difference_as_percent_of_the_mean_size": 20.3, "mean_absolute_difference_in_changes_between_members_as_percent_of_their_mean_size": 5.8}}}]}